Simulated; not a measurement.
{"formula": "PdHf3S6", "space_group": "R-3", "property": "relaxed structure and formation energy", "method": {"name": "r²SCAN", "program": "dft", "known_error": "On compounds other than oxides and halides in our tests, it missed measured formation enthalpies by 0.06 eV per atom and volumes by 1.6% on average. Its competing phases and elements may have used any of our builds. Put on one zero, their energies agreed within 0.13 meV per atom in nine of ten, but about one magnetic run in fifty ended in another state."}, "notes": ["A learned potential took the relaxation's first steps, and DFT finished it. No distortion of lower symmetry was looked for, except any that an order of spins or orbitals brings, so the crystal may be unstable against one.", "The values with spin–orbit coupling rest on a further run, with no atom moved. All the others leave it out.", "The hull is built from a list of measured and predicted phases of these elements, in the same method. Most of those were relaxed by a learned potential and then loosely by DFT, which in a few left the potential's cell as it was.", "In our tests the cohesive energies of 22 transition metals missed by 0.4 eV per atom on average, and a compound carries its elements' errors in proportion.", "A label such as Hf1 counts that element's sites, in the structure's order.", "Our list of phases has no other structure of this formula, so none was compared."], "caution": "Some of these results are doubtful; see the notes after them.", "values": {"formation_energy_eV_per_atom": -1.572, "energy_above_hull_meV_per_atom": 57, "cohesive_energy_eV_per_atom": 5.66, "band_gap_eV": 0.0, "states_at_fermi_level_per_eV_per_atom": 0.09, "unenhanced_sommerfeld_coefficient_mJ_per_K2_per_mol_of_atoms": 0.22, "density_g_per_cm3": 6.73, "volume_Å3_per_atom": 20.59, "magnetic_order": "none", "formation_energy_with_spin_orbit_eV_per_atom": -1.568, "band_gap_with_spin_orbit_eV": 0.0, "states_at_fermi_level_with_spin_orbit_per_eV_per_atom": 0.09, "dimensions_of_bonding": 3, "is_polar": false, "nearest_neighbours_Å": {"Hf–S": 2.53, "Pd–S": 2.61}, "neighbours": {"Pd": "6 S at 2.61 Å and 2 Hf at 3.07 Å [PdS₆ octahedron]", "Hf1": "6 S at 2.55 Å [HfS₆ octahedron]", "Hf2": "6 S (3 at 2.53 and 3 at 2.58 Å) and 1 Pd at 3.07 Å [HfS₆ octahedron]", "S": "3 Hf (1 at 2.53, 1 at 2.55 and 1 at 2.58 Å) and 1 Pd at 2.61 Å"}, "shortest_distances_of_other_pairs_Å": {"Hf–Hf": 3.63}, "lowest_mixture_of_other_formulas": [{"formula": "HfS2", "space_group": "P-3m1", "share_of_atoms": 0.879, "formation_energy_eV_per_atom": -1.804, "structure_is_from": "the Materials Project"}, {"formula": "HfPd8", "space_group": "I4/mmm", "share_of_atoms": 0.064, "formation_energy_eV_per_atom": -0.453, "structure_is_from": "Alexandria"}, {"formula": "Pd3S", "space_group": "Cmcm", "share_of_atoms": 0.057, "formation_energy_eV_per_atom": -0.27, "structure_is_from": "the Materials Project"}], "energy_above_that_mixture_meV_per_atom": 57}, "structure": {"cell": {"a": 6.283, "c": 18.069}, "sites": [["Pd", "3a", 0, 0, 0], ["Hf", "3b", 0, 0, 0.5], ["Hf", "6c", 0, 0, 0.1698], ["S", "18f", 0.0007, 0.3327, 0.5807]], "relaxed_in": "r²SCAN", "before_relaxation": {"source": "a calculated one from the Alexandria database", "space_group": "R-3", "cell": {"a": 6.265, "c": 18.285}, "sites": [["Pd", "3a", 0, 0, 0], ["Hf", "3b", 0, 0, 0.5], ["Hf", "6c", 0, 0, 0.169], ["S", "18f", 0.0004, 0.3326, 0.5808]]}}, "notes_on_the_results": {"notes": ["The states at the Fermi level are averaged over about 0.1 eV. Its bands overlap so little that this average may be what gives it most of them, so they and the Sommerfeld coefficient are only rough.", "Through its 6 S, Pd shares faces with 2 Hf, and corners with 12 Hf. Through its 6 S, Hf1 shares edges with 6 Hf, and corners with 6 Pd. Through its 6 S, Hf2 shares a face with 1 Pd, edges with 6 Hf, and corners with 3 Pd.", "The formation energy is relative to fcc Pd (ferromagnetic in r²SCAN, unlike the real metal; the moments lower that metal by about 10 meV per Pd atom), hcp Hf and orthorhombic S₈.", "No lower state came from starting with parallel or opposed spins.", "It has no gap, as the valence and conduction bands overlap, by at least 0.08 eV.", "With spin–orbit coupling it has no gap, as the valence and conduction bands overlap by at least 0.07 eV. Without it there is none, as they overlap by at least 0.08 eV. The two overlaps come from different k-points, so a change in them needn't all be the coupling's.", "Its bands, in r²SCAN, touch or overlap only slightly, and that functional can close a real gap."]}, "run_times": {"relaxation_and_ground_state": ["The learned potential PET-MAD, first guess at the structure, which DFT may not use (10 atoms): 13 s on 4 vCPUs (AMD EPYC).", "r²SCAN single point, 6 runs: from 7 s (10 atoms, 4×4×4 k-mesh, light settings) to 18 s (20 atoms, 32 k-points, spin-polarised, light settings) on 4 vCPUs (AMD EPYC), summing to 73 s.", "r²SCAN single point, 2 runs (20 atoms, 32 k-points, spin-polarised, light settings): 11 to 21 s each on 16 vCPUs (AMD EPYC).", "r²SCAN relaxation (10 atoms, 98 k-points, 4 steps): 7 s on 16 vCPUs (AMD EPYC).", "r²SCAN single point with band energies, 2 runs (10 atoms, 100 k-points): 11 s (bands at 113 k-points) and 17 s (bands at 607 k-points) on 16 vCPUs (AMD EPYC).", "r²SCAN single point with band energies, 2 runs (10 atoms, 100 k-points, bands at 30 k-points): 9 to 10 s each on 4 vCPUs (AMD EPYC).", "r²SCAN single point with density of states (10 atoms, 98 k-points, 784-point k-mesh for the density of states): 10 s on 16 vCPUs (AMD EPYC).", "r²SCAN+SOC single point with density of states (10 atoms, 98 k-points, 784-point k-mesh for the density of states): 89 s on 16 vCPUs (AMD EPYC).", "r²SCAN+SOC single point with band energies (10 atoms, 98 k-points, bands at 12 k-points): 7 s on 16 vCPUs (AMD EPYC).", "Together these used 53 vCPU-minutes."]}}